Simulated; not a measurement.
{"formula": "Ba5Sb2P", "space_group": "C2/c", "property": "magnetic moments under pressure", "method": {"name": "r²SCAN+rVV10, from cells of slightly less and more volume with the shape and atoms relaxed, at 0 K", "program": "dft", "known_error": "In our tests of r²SCAN on three strongly magnetic metals, the net moment's fall with pressure was within 12% of the measured one in two of them, but three times too small in YFe₂, and in 29 crystals whose d ln m/d ln V was 1 or more, another meta-GGA found no magnetic order in half, and typically differed by a factor of two in the rest."}, "notes": ["The values leave out spin–orbit coupling."], "caution": "The crystal's structure or ground state is in some doubt; see the notes after the results.", "structure": {"cell": {"a": 18.537, "b": 8.064, "c": 9.104, "beta": 93.71}, "sites": [["Ba", "4e", 0, 0.0761, 0.25], ["Ba", "8f", 0.0895, 0.3755, 0.925], ["Ba", "8f", 0.2212, 0.0698, 0.3093], ["Sb", "8f", 0.102, 0.2138, 0.5683], ["P", "4c", 0.25, 0.25, 0]], "relaxed_in": "r²SCAN+rVV10", "starting_structure": "a calculated one from the Alexandria database"}, "values": {"log_moment_slope_with_log_volume": 0.01, "hydrostatic_bulk_modulus_GPa": 26.8}, "ground_state": {"method": "r²SCAN+rVV10", "program": "dft", "energy_above_hull_meV_per_atom": 59, "magnetic_order": "ferromagnetic", "kind_of_order_is_decided_in_this_method": false}, "notes_on_the_results": {"notes": ["With 2% less and more volume (steps of 0.02 in ln V), and the shape and atoms relaxed, in the same magnetic order, the pressure changes by +0.56 and −0.51 GPa, which is a bulk modulus of 26.8 GPa. Each 1% of volume changes a by 0.37%, b by 0.42% and c by 0.20%, and the angles too.", "The integral of the spin density's size, which is 0.13 μB per atom, changes by −0.02% when squeezed and by 0.00% when stretched, so d ln m/d ln V is 0.01. The net moment changes by +0.001 and −0.001 μB per formula unit.", "The remaining notes are on the crystal's structure and ground state.", "The crystal lies 59 meV per atom above another structure of this formula, one built by analogy with a form of Sr₅Sb₂P, in space group Pnma.", "The magnetic order is undecided, since a rougher run with opposed spins, which are slight within the atomic spheres, ended near or below parallel spins and wasn't followed up. DFT often gives a metal weak moments that the real one lacks, so this one's may not be real.", "The ground state's bands, in r²SCAN+rVV10, touch or overlap only slightly, and that functional can close a real gap."]}, "run_times": {"this_property": ["r²SCAN+rVV10 relaxation in a fixed cell, 9 runs (16 atoms, 144 k-points, spin-polarised): from 27 s (1 step) to 4.7 min (3 steps) on 16 vCPUs, summing to 17 min."]}}